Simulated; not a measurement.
{"formula": "PbTiO3", "space_group": "C2/c", "property": "electric field gradients and quadrupole couplings", "method": {"name": "r²SCAN", "program": "dft", "known_error": "In our tests on 74 crystals, 83 quadrupole couplings of various elements lay typically 10% from the measured ones, and within 25% four times in five, though small ones can be far off."}, "notes": ["The gradients are for atoms at rest. Vzz is the tensor's principal value of largest size. A coupling is the size of eQVzz/h, for the isotope's tabulated quadrupole moment Q (Stone, IAEA, INDC(NDS)-0833, 2021). A site's number counts its element's sites in the structure's order.", "Spin–orbit coupling is left out, which can move the gradients at and beside Pb. In our tests it moved some heavy elements' by next to nothing, and Bi's in Bi₂Se₃ by over half.", "We haven't compared a gradient at Pb with measurement, so the known error doesn't cover it.", "The remaining notes are on the crystal's structure and ground state.", "In a wide-gap oxide of Ti, V, Nb, Ta, Mo or W, the gap in r²SCAN is typically 0 to 15% below the measured edge of absorption, by our tests."], "caution": "Some of these results are doubtful; see the notes after them.", "values": {"sites": {"Pb": {"Vzz_1e21_V_per_m2": -29.5, "asymmetry": 0.26}, "Ti1": {"Vzz_1e21_V_per_m2": 2.96, "asymmetry": 0.66, "Vzz_axis": "at 62° to its shortest bond (to O)", "isotope": "49Ti", "quadrupole_coupling_size_MHz": 17.7, "highest_NQR_line_MHz": 3.62}, "Ti2": {"Vzz_1e21_V_per_m2": -5.73, "asymmetry": 0.23, "Vzz_axis": "at 36° to its shortest bond (to O)", "isotope": "49Ti", "quadrupole_coupling_size_MHz": 34.2, "highest_NQR_line_MHz": 7.3}, "O1": {"Vzz_1e21_V_per_m2": -0.86, "asymmetry": 0.92, "isotope": "17O", "quadrupole_coupling_size_MHz": 0.532, "highest_NQR_line_MHz": 0.143}, "O2": {"Vzz_1e21_V_per_m2": 1.81, "asymmetry": 0.12, "isotope": "17O", "quadrupole_coupling_size_MHz": 1.12, "highest_NQR_line_MHz": 0.335}, "O3": {"Vzz_1e21_V_per_m2": -3.45, "asymmetry": 0.72, "isotope": "17O", "quadrupole_coupling_size_MHz": 2.13, "highest_NQR_line_MHz": 0.591}}}, "structure": {"cell": {"a": 10.282, "b": 11.968, "c": 5.163, "beta": 88.39}, "sites": [["Pb", "8f", 0.1973, 0.1523, 0.2499], ["Ti", "4e", 0, 0.4304, 0.25], ["Ti", "4e", 0, 0.6977, 0.25], ["O", "8f", 0.0962, 0.4388, 0.9158], ["O", "8f", 0.102, 0.323, 0.4198], ["O", "8f", 0.1381, 0.2159, 0.8516]], "relaxed_in": "r²SCAN", "starting_structure": "a calculated one from the Alexandria database"}, "ground_state": {"method": "r²SCAN", "program": "dft", "energy_above_hull_meV_per_atom": 44, "magnetic_order": "none"}, "notes_on_the_results": {"notes": ["Where the asymmetry is near 1, Vzz's sign and axis say little.", "The remaining notes are on the crystal's structure and ground state.", "The crystal's relaxation moved far from the starting structure.", "The crystal lies 44 meV per atom above another structure of this formula, a measured one (COD 2107521) in space group P4mm."]}, "run_times": {"this_property": ["r²SCAN single point with electric field gradients (20 atoms, 128 k-points): 13 s on 16 vCPUs (AMD EPYC)."]}}